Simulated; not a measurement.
{"formula": "C24H20BrNO3", "space_group": "P1", "property": "electric field gradients and quadrupole couplings", "method": {"name": "r²SCAN+rVV10", "program": "dft", "known_error": "In our tests on 74 crystals, 83 quadrupole couplings of various elements lay typically 10% from the measured ones, and within 25% four times in five, though small ones can be far off."}, "notes": ["The gradients are for atoms at rest. Vzz is the tensor's principal value of largest size. A coupling is the size of eQVzz/h, for the isotope's tabulated quadrupole moment Q (Stone, IAEA, INDC(NDS)-0833, 2021). A site's number counts its element's sites in the structure's order.", "Our tests had no ²H, and no ¹⁴N in a molecule. Where water or a CH₃, NH₃ or NH₄ group turns, a measured coupling is an average, and can be far smaller.", "The remaining notes are on the crystal's structure and ground state.", "In a crystal of molecules, the gap in r²SCAN+rVV10 was typically 35 to 45% narrower than by G₀W₀ in our tests."], "caution": "Some of these results are doubtful; see the notes after them.", "structure": {"cell": {"a": 7.134, "b": 8.184, "c": 9.341, "alpha": 72.45, "beta": 79.48, "gamma": 71.26}, "sites": [["C", "1a", 0, 0, 0], ["C", "1a", 0.0046, 0.2558, 0.3707], ["C", "1a", 0.0647, 0.4957, 0.6695], ["C", "1a", 0.1068, 0.8536, 0.2514], ["C", "1a", 0.1002, 0.5241, 0.9164], ["C", "1a", 0.1347, 0.9585, 0.1045], ["C", "1a", 0.1572, 0.7719, 0.5241], ["C", "1a", 0.1961, 0.472, 0.7863], ["C", "1a", 0.2091, 0.5087, 0.0309], ["C", "1a", 0.2544, 0.8061, 0.3635], ["C", "1a", 0.3883, 0.0295, 0.6749], ["C", "1a", 0.4014, 0.3977, 0.7732], ["C", "1a", 0.414, 0.4364, 0.0146], ["C", "1a", 0.4646, 0.8489, 0.7445], ["C", "1a", 0.471, 0.1019, 0.5327], ["C", "1a", 0.5117, 0.377, 0.8892], ["C", "1a", 0.6206, 0.7419, 0.6714], ["C", "1a", 0.6275, -0.0054, 0.4596], ["C", "1a", 0.7031, 0.8128, 0.5274], ["C", "1a", 0.805, 0.8309, 0.1857], ["C", "1a", 0.8358, 0.9331, 0.0402], ["C", "1a", 0.8463, 0.5244, 0.4391], ["C", "1a", 0.8841, 0.6935, 0.454], ["C", "1a", 0.9378, 0.793, 0.2924], ["H", "1a", 0.0203, 0.0863, 0.8883], ["H", "1a", 0.0517, 0.8947, 0.5462], ["H", "1a", 0.1574, 0.1728, 0.3637], ["H", "1a", 0.1366, 0.5545, 0.1297], ["H", "1a", 0.2634, 1.01, 0.0733], ["H", "1a", 0.2684, 0.7223, 0.604], ["H", "1a", 0.2653, 0.1138, 0.7301], ["H", "1a", 0.3269, 0.9112, 0.3424], ["H", "1a", 0.3724, 0.6851, 0.3518], ["H", "1a", 0.4007, 0.7903, 0.8553], ["H", "1a", 0.4146, 0.2429, 0.4773], ["H", "1a", 0.4781, 0.3606, 0.6714], ["H", "1a", 0.672, 0.3226, 0.8782], ["H", "1a", 0.6775, 0.6016, 0.7254], ["H", "1a", 0.689, 0.0547, 0.3488], ["H", "1a", 0.6749, 0.7819, 0.2183], ["H", "1a", 0.7309, 0.9624, 0.9588], ["H", "1a", 0.9166, 0.1938, 0.4672], ["H", "1a", 0.9381, 0.2802, 0.2672], ["H", "1a", 0.9398, 0.5805, 0.9271], ["O", "1a", 0.0163, 0.4199, 0.389], ["O", "1a", 0.685, 0.5004, 0.451], ["O", "1a", 0.9641, 0.3911, 0.6912], ["N", "1a", 0.0506, 0.6392, 0.5482], ["Br", "1a", 0.5634, 0.4318, 0.1654]], "relaxed_in": "r²SCAN+rVV10", "starting_structure": "a measured one from the Crystallography Open Database"}, "values": {"sites": {"C1": {"Vzz_1e21_V_per_m2": 3.19, "asymmetry": 0.04}, "C2": {"Vzz_1e21_V_per_m2": 4.87, "asymmetry": 0.03}, "C3": {"Vzz_1e21_V_per_m2": 3.21, "asymmetry": 0.56}, "C4": {"Vzz_1e21_V_per_m2": 2.8, "asymmetry": 0.18}, "C5": {"Vzz_1e21_V_per_m2": 2.81, "asymmetry": 0.06}, "C6": {"Vzz_1e21_V_per_m2": 2.66, "asymmetry": 0.27}, "C7": {"Vzz_1e21_V_per_m2": 3.29, "asymmetry": 0.36}, "C8": {"Vzz_1e21_V_per_m2": 2.08, "asymmetry": 0.63}, "C9": {"Vzz_1e21_V_per_m2": 2.77, "asymmetry": 0.24}, "C10": {"Vzz_1e21_V_per_m2": -0.83, "asymmetry": 0.62}, "C11": {"Vzz_1e21_V_per_m2": 3.22, "asymmetry": 0.08}, "C12": {"Vzz_1e21_V_per_m2": 2.89, "asymmetry": 0.14}, "C13": {"Vzz_1e21_V_per_m2": -3.51, "asymmetry": 0.6}, "C14": {"Vzz_1e21_V_per_m2": 3.05, "asymmetry": 0.11}, "C15": {"Vzz_1e21_V_per_m2": 3.02, "asymmetry": 0.12}, "C16": {"Vzz_1e21_V_per_m2": 2.66, "asymmetry": 0.22}, "C17": {"Vzz_1e21_V_per_m2": 3.15, "asymmetry": 0.14}, "C18": {"Vzz_1e21_V_per_m2": 3.07, "asymmetry": 0.11}, "C19": {"Vzz_1e21_V_per_m2": 2.13, "asymmetry": 0.98}, "C20": {"Vzz_1e21_V_per_m2": 2.71, "asymmetry": 0.2}, "C21": {"Vzz_1e21_V_per_m2": 2.87, "asymmetry": 0.16}, "C22": {"Vzz_1e21_V_per_m2": 3.37, "asymmetry": 0.92}, "C23": {"Vzz_1e21_V_per_m2": 2.31, "asymmetry": 0.2}, "C24": {"Vzz_1e21_V_per_m2": -1.89, "asymmetry": 0.88}, "H1": {"Vzz_1e21_V_per_m2": 2.83, "asymmetry": 0.07, "isotope": "2H", "quadrupole_coupling_size_MHz": 0.195, "highest_NQR_line_MHz": 0.15}, "H2": {"Vzz_1e21_V_per_m2": 2.66, "asymmetry": 0.06, "isotope": "2H", "quadrupole_coupling_size_MHz": 0.184, "highest_NQR_line_MHz": 0.14}, "H3": {"Vzz_1e21_V_per_m2": 2.81, "asymmetry": 0.09, "isotope": "2H", "quadrupole_coupling_size_MHz": 0.194, "highest_NQR_line_MHz": 0.15}, "H4": {"Vzz_1e21_V_per_m2": 2.83, "asymmetry": 0.07, "isotope": "2H", "quadrupole_coupling_size_MHz": 0.196, "highest_NQR_line_MHz": 0.15}, "H5": {"Vzz_1e21_V_per_m2": 2.85, "asymmetry": 0.07, "isotope": "2H", "quadrupole_coupling_size_MHz": 0.197, "highest_NQR_line_MHz": 0.151}, "H6": {"Vzz_1e21_V_per_m2": 2.73, "asymmetry": 0.07, "isotope": "2H", "quadrupole_coupling_size_MHz": 0.188, "highest_NQR_line_MHz": 0.145}, "H7": {"Vzz_1e21_V_per_m2": 2.87, "asymmetry": 0.06, "isotope": "2H", "quadrupole_coupling_size_MHz": 0.198, "highest_NQR_line_MHz": 0.152}, "H8": {"Vzz_1e21_V_per_m2": 2.75, "asymmetry": 0.03, "isotope": "2H", "quadrupole_coupling_size_MHz": 0.19, "highest_NQR_line_MHz": 0.144}, "H9": {"Vzz_1e21_V_per_m2": 2.66, "asymmetry": 0.02, "isotope": "2H", "quadrupole_coupling_size_MHz": 0.184, "highest_NQR_line_MHz": 0.139}, "H10": {"Vzz_1e21_V_per_m2": 2.85, "asymmetry": 0.06, "isotope": "2H", "quadrupole_coupling_size_MHz": 0.197, "highest_NQR_line_MHz": 0.151}, "H11": {"Vzz_1e21_V_per_m2": 2.84, "asymmetry": 0.06, "isotope": "2H", "quadrupole_coupling_size_MHz": 0.196, "highest_NQR_line_MHz": 0.15}, "H12": {"Vzz_1e21_V_per_m2": 2.82, "asymmetry": 0.08, "isotope": "2H", "quadrupole_coupling_size_MHz": 0.195, "highest_NQR_line_MHz": 0.15}, "H13": {"Vzz_1e21_V_per_m2": 2.82, "asymmetry": 0.06, "isotope": "2H", "quadrupole_coupling_size_MHz": 0.195, "highest_NQR_line_MHz": 0.149}, "H14": {"Vzz_1e21_V_per_m2": 2.87, "asymmetry": 0.06, "isotope": "2H", "quadrupole_coupling_size_MHz": 0.198, "highest_NQR_line_MHz": 0.152}, "H15": {"Vzz_1e21_V_per_m2": 2.86, "asymmetry": 0.06, "isotope": "2H", "quadrupole_coupling_size_MHz": 0.197, "highest_NQR_line_MHz": 0.151}, "H16": {"Vzz_1e21_V_per_m2": 2.83, "asymmetry": 0.07, "isotope": "2H", "quadrupole_coupling_size_MHz": 0.196, "highest_NQR_line_MHz": 0.15}, "H17": {"Vzz_1e21_V_per_m2": 2.87, "asymmetry": 0.06, "isotope": "2H", "quadrupole_coupling_size_MHz": 0.199, "highest_NQR_line_MHz": 0.152}, "H18": {"Vzz_1e21_V_per_m2": 2.74, "asymmetry": 0.1, "isotope": "2H", "quadrupole_coupling_size_MHz": 0.189, "highest_NQR_line_MHz": 0.146}, "H19": {"Vzz_1e21_V_per_m2": 2.72, "asymmetry": 0.09, "isotope": "2H", "quadrupole_coupling_size_MHz": 0.188, "highest_NQR_line_MHz": 0.145}, "H20": {"Vzz_1e21_V_per_m2": 2.84, "asymmetry": 0.07, "isotope": "2H", "quadrupole_coupling_size_MHz": 0.197, "highest_NQR_line_MHz": 0.151}, "O1": {"Vzz_1e21_V_per_m2": 16.2, "asymmetry": 0.49, "isotope": "17O", "quadrupole_coupling_size_MHz": 10.0, "highest_NQR_line_MHz": 2.89}, "O2": {"Vzz_1e21_V_per_m2": -14.2, "asymmetry": 0.06, "isotope": "17O", "quadrupole_coupling_size_MHz": 8.79, "highest_NQR_line_MHz": 2.63}, "O3": {"Vzz_1e21_V_per_m2": -13.7, "asymmetry": 0.34, "isotope": "17O", "quadrupole_coupling_size_MHz": 8.46, "highest_NQR_line_MHz": 2.48}, "N": {"Vzz_1e21_V_per_m2": -8.89, "asymmetry": 0.17, "isotope": "14N", "quadrupole_coupling_size_MHz": 4.39, "highest_NQR_line_MHz": 3.48}, "Br": {"Vzz_1e21_V_per_m2": 72.9, "asymmetry": 0.11, "Vzz_axis": "towards a neighbouring C", "isotope": "79Br", "quadrupole_coupling_size_MHz": 544, "highest_NQR_line_MHz": 273}}}, "ground_state": {"method": "r²SCAN+rVV10", "program": "dft", "energy_above_hull_meV_per_atom": 223, "magnetic_order": "none"}, "notes_on_the_results": {"notes": ["By Löwdin's projections, Br's p orbital along the axis of Vzz holds 1.20 electrons, and the two across it 1.94 each on average. These counts move charge from anions to cations, so they compare only between sites with like neighbours, and to about 0.03 electron. In our tests such counts followed large changes of a gradient, but not always those of about 10%.", "Where the asymmetry is near 1, Vzz's sign and axis say little."]}, "run_times": {"this_property": ["r²SCAN+rVV10 single point with electric field gradients (49 atoms, 90 k-points): 35 s on 16 vCPUs (AMD EPYC).", "r²SCAN+rVV10 single point (49 atoms, 90 k-points): 63 s on 16 vCPUs (AMD EPYC).", "Together these used 26 vCPU-minutes."]}}